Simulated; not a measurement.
{"series": "Core levels after adsorption of HfCl4 on amorphous SiO₂", "what_changes": "how the surface is ended", "about": "These values are gathered from the members' own records, and the series may have further members that aren't given here. A pair of members is compared in the methods that have both. The methods disagree on it if two put it in opposite orders, each by more than any stated margin, and it's otherwise too close to tell if one is within that margin. Signs are counted likewise. A percentage is null where the mean size is within the margin. Agreement between methods doesn't show that they're right.", "quantities": [{"quantity": "Hf 4f7/2 binding energy from the clean face's vacuum level, in eV", "methods_and_checks": ["Plane-wave PAW DFT in VASP 6.6.1, as the difference of total energies with and without a core hole, corrected on a surface for the hole's periodic images. Each functional takes the same structure, which r²SCAN+rVV10 in our DFT code relaxed, mostly from a learned potential's proposal. Each element's binding energies are tied to one measured line, so the functionals' agreement on their size shows little, and it's their changes between members that test them. The runs have a frozen core, and on our test molecules r²SCAN's 2p shifts of Al, Si, P and S were on average 6 to 7% larger than all-electron PySCF's, by up to 0.6 eV, and some metals' were off by as large a share or more. A small shift whose initial- and final-state parts nearly cancel can be off by a larger one. A member with unlike atoms of an element gives the sort that its note names. Unless the quantity names an element, that atom can be of another element from one member to the next, as the one that binds comes first. Outside metals each face has its own zero, its vacuum level, so a change of binding energy between faces includes that of their potentials, and spectra wouldn't show it as it stands. Members can differ in their site and coverage, and their own records have the known errors."], "members": [{"member": "amorphous SiO₂ with 4.1 Si–CH₃ per nm²", "note": "4f7/2 of Hf in HfCl4, bonded to 4 Cl, and to 2 O of the surface; its sort is unchecked against measurements", "r²SCAN": 22.21, "HSE06": 22.22, "PBEsol": 21.77}, {"member": "amorphous SiO₂ with 4.1 F per nm²", "note": "4f7/2 of Hf in HfCl4, bonded to 4 Cl, and to F of the surface; its sort is unchecked against measurements", "r²SCAN": 23.64, "HSE06": 23.65, "PBEsol": 23.21}, {"member": "amorphous SiO₂ with 4.1 OH per nm²", "note": "4f7/2 of Hf in HfCl4, bonded to 4 Cl, and to 2 O of the surface; its sort is unchecked against measurements", "r²SCAN": 22.99, "HSE06": 23.0, "PBEsol": 22.53}, {"member": "amorphous SiO₂ with 2.1 OSiMe₃ and 2.1 OH per nm²", "note": "4f7/2 of Hf in HfCl4, bonded to 4 Cl, and to 2 O of the surface; its sort is unchecked against measurements", "r²SCAN": 22.16, "HSE06": 22.17, "PBEsol": 21.7}, {"member": "dried amorphous SiO₂, with strained, exposed Si and 1.4 free OH per nm²", "note": "4f7/2 of Hf in HfCl4, bonded to 4 Cl, and to O of the surface; its sort is unchecked against measurements", "r²SCAN": 23.46, "HSE06": 23.47, "PBEsol": 23.02}], "agreement": {"margin": 0.1, "all methods": {"on_each_member's_sign": {"agree": 5, "disagree": 0}, "on_each_pair's_order": {"agree": 9, "disagree": 0, "too_close_to_tell": 1}}, "HSE06 against r²SCAN": {"on_each_member's_sign": {"agree": 5, "disagree": 0}, "on_each_pair's_order": {"agree": 9, "disagree": 0, "too_close_to_tell": 1}, "mean_difference": 0.01, "mean_absolute_difference_as_percent_of_the_mean_size": 0.0, "mean_absolute_difference_in_changes_between_members_as_percent_of_their_mean_size": 0.0}, "PBEsol against r²SCAN": {"on_each_member's_sign": {"agree": 5, "disagree": 0}, "on_each_pair's_order": {"agree": 9, "disagree": 0, "too_close_to_tell": 1}, "mean_difference": -0.446, "mean_absolute_difference_as_percent_of_the_mean_size": 1.9, "mean_absolute_difference_in_changes_between_members_as_percent_of_their_mean_size": 1.9}}}, {"quantity": "shift from free HfCl4's Hf bonded to 4 Cl, in eV", "methods_and_checks": ["Plane-wave PAW DFT in VASP 6.6.1, as the difference of total energies with and without a core hole, corrected on a surface for the hole's periodic images. Each functional takes the same structure, which r²SCAN+rVV10 in our DFT code relaxed, mostly from a learned potential's proposal. Each element's binding energies are tied to one measured line, so the functionals' agreement on their size shows little, and it's their changes between members that test them. The runs have a frozen core, and on our test molecules r²SCAN's 2p shifts of Al, Si, P and S were on average 6 to 7% larger than all-electron PySCF's, by up to 0.6 eV, and some metals' were off by as large a share or more. A small shift whose initial- and final-state parts nearly cancel can be off by a larger one. A member with unlike atoms of an element gives the sort that its note names. Unless the quantity names an element, that atom can be of another element from one member to the next, as the one that binds comes first. Outside metals each face has its own zero, its vacuum level, so a change of binding energy between faces includes that of their potentials, and spectra wouldn't show it as it stands. Members can differ in their site and coverage, and their own records have the known errors."], "members": [{"member": "amorphous SiO₂ with 4.1 Si–CH₃ per nm²", "note": "4f7/2 of Hf in HfCl4, bonded to 4 Cl, and to 2 O of the surface; counted from free HfCl4's Hf bonded to 4 Cl; its sort is unchecked against measurements", "r²SCAN": -2.06, "HSE06": -2.05, "PBEsol": -2.12}, {"member": "amorphous SiO₂ with 4.1 F per nm²", "note": "4f7/2 of Hf in HfCl4, bonded to 4 Cl, and to F of the surface; counted from free HfCl4's Hf bonded to 4 Cl; its sort is unchecked against measurements", "r²SCAN": -0.63, "HSE06": -0.62, "PBEsol": -0.68}, {"member": "amorphous SiO₂ with 4.1 OH per nm²", "note": "4f7/2 of Hf in HfCl4, bonded to 4 Cl, and to 2 O of the surface; counted from free HfCl4's Hf bonded to 4 Cl; its sort is unchecked against measurements", "r²SCAN": -1.27, "HSE06": -1.27, "PBEsol": -1.35}, {"member": "amorphous SiO₂ with 2.1 OSiMe₃ and 2.1 OH per nm²", "note": "4f7/2 of Hf in HfCl4, bonded to 4 Cl, and to 2 O of the surface; counted from free HfCl4's Hf bonded to 4 Cl; its sort is unchecked against measurements", "r²SCAN": -2.1, "HSE06": -2.1, "PBEsol": -2.19}, {"member": "dried amorphous SiO₂, with strained, exposed Si and 1.4 free OH per nm²", "note": "4f7/2 of Hf in HfCl4, bonded to 4 Cl, and to O of the surface; counted from free HfCl4's Hf bonded to 4 Cl; its sort is unchecked against measurements", "r²SCAN": -0.81, "HSE06": -0.8, "PBEsol": -0.86}], "agreement": {"margin": 0.1, "all methods": {"on_each_member's_sign": {"agree": 5, "disagree": 0}, "on_each_pair's_order": {"agree": 9, "disagree": 0, "too_close_to_tell": 1}}, "HSE06 against r²SCAN": {"on_each_member's_sign": {"agree": 5, "disagree": 0}, "on_each_pair's_order": {"agree": 9, "disagree": 0, "too_close_to_tell": 1}, "mean_difference": 0.006, "mean_absolute_difference_as_percent_of_the_mean_size": 0.4, "mean_absolute_difference_in_changes_between_members_as_percent_of_their_mean_size": 0.7}, "PBEsol against r²SCAN": {"on_each_member's_sign": {"agree": 5, "disagree": 0}, "on_each_pair's_order": {"agree": 9, "disagree": 0, "too_close_to_tell": 1}, "mean_difference": -0.066, "mean_absolute_difference_as_percent_of_the_mean_size": 4.8, "mean_absolute_difference_in_changes_between_members_as_percent_of_their_mean_size": 2.6}}}, {"quantity": "Cl 2p3/2 binding energy from the clean face's vacuum level, in eV", "methods_and_checks": ["Plane-wave PAW DFT in VASP 6.6.1, as the difference of total energies with and without a core hole, corrected on a surface for the hole's periodic images. Each functional takes the same structure, which r²SCAN+rVV10 in our DFT code relaxed, mostly from a learned potential's proposal. Each element's binding energies are tied to one measured line, so the functionals' agreement on their size shows little, and it's their changes between members that test them. The runs have a frozen core, and on our test molecules r²SCAN's 2p shifts of Al, Si, P and S were on average 6 to 7% larger than all-electron PySCF's, by up to 0.6 eV, and some metals' were off by as large a share or more. A small shift whose initial- and final-state parts nearly cancel can be off by a larger one. A member with unlike atoms of an element gives the sort that its note names. Unless the quantity names an element, that atom can be of another element from one member to the next, as the one that binds comes first. Outside metals each face has its own zero, its vacuum level, so a change of binding energy between faces includes that of their potentials, and spectra wouldn't show it as it stands. Members can differ in their site and coverage, and their own records have the known errors."], "members": [{"member": "amorphous SiO₂ with 4.1 Si–CH₃ per nm²", "note": "2p3/2 of Cl in HfCl4, bonded to Hf; the mean of 2 at 203.19 and 2 at 203.67 in r²SCAN; its sort is unchecked against measurements", "r²SCAN": 203.43, "HSE06": 203.43, "PBEsol": 203.44}, {"member": "amorphous SiO₂ with 4.1 F per nm²", "note": "2p3/2 of Cl in HfCl4, bonded to Hf; its sort is unchecked against measurements", "r²SCAN": 205.39, "HSE06": 205.4, "PBEsol": 205.36}, {"member": "amorphous SiO₂ with 4.1 OH per nm²", "note": "2p3/2 of Cl in HfCl4, bonded to Hf; its sort is unchecked against measurements", "r²SCAN": 204.17, "HSE06": 204.17, "PBEsol": 204.16}, {"member": "amorphous SiO₂ with 2.1 OSiMe₃ and 2.1 OH per nm²", "note": "2p3/2 of Cl in HfCl4, bonded to Hf; the mean of 2 at 203.14 and 2 at 203.64 in r²SCAN; its sort is unchecked against measurements", "r²SCAN": 203.39, "HSE06": 203.39, "PBEsol": 203.38}, {"member": "dried amorphous SiO₂, with strained, exposed Si and 1.4 free OH per nm²", "note": "2p3/2 of Cl in HfCl4, bonded to Hf; its sort is unchecked against measurements", "r²SCAN": 204.98, "HSE06": 204.99, "PBEsol": 204.97}], "agreement": {"margin": 0.1, "all methods": {"on_each_member's_sign": {"agree": 5, "disagree": 0}, "on_each_pair's_order": {"agree": 9, "disagree": 0, "too_close_to_tell": 1}}, "HSE06 against r²SCAN": {"on_each_member's_sign": {"agree": 5, "disagree": 0}, "on_each_pair's_order": {"agree": 9, "disagree": 0, "too_close_to_tell": 1}, "mean_difference": 0.004, "mean_absolute_difference_as_percent_of_the_mean_size": 0.0, "mean_absolute_difference_in_changes_between_members_as_percent_of_their_mean_size": 0.5}, "PBEsol against r²SCAN": {"on_each_member's_sign": {"agree": 5, "disagree": 0}, "on_each_pair's_order": {"agree": 9, "disagree": 0, "too_close_to_tell": 1}, "mean_difference": -0.01, "mean_absolute_difference_as_percent_of_the_mean_size": 0.0, "mean_absolute_difference_in_changes_between_members_as_percent_of_their_mean_size": 1.4}}}, {"quantity": "shift from free HfCl4's Cl bonded to Hf, in eV", "methods_and_checks": ["Plane-wave PAW DFT in VASP 6.6.1, as the difference of total energies with and without a core hole, corrected on a surface for the hole's periodic images. Each functional takes the same structure, which r²SCAN+rVV10 in our DFT code relaxed, mostly from a learned potential's proposal. Each element's binding energies are tied to one measured line, so the functionals' agreement on their size shows little, and it's their changes between members that test them. The runs have a frozen core, and on our test molecules r²SCAN's 2p shifts of Al, Si, P and S were on average 6 to 7% larger than all-electron PySCF's, by up to 0.6 eV, and some metals' were off by as large a share or more. A small shift whose initial- and final-state parts nearly cancel can be off by a larger one. A member with unlike atoms of an element gives the sort that its note names. Unless the quantity names an element, that atom can be of another element from one member to the next, as the one that binds comes first. Outside metals each face has its own zero, its vacuum level, so a change of binding energy between faces includes that of their potentials, and spectra wouldn't show it as it stands. Members can differ in their site and coverage, and their own records have the known errors."], "members": [{"member": "amorphous SiO₂ with 4.1 Si–CH₃ per nm²", "note": "2p3/2 of Cl in HfCl4, bonded to Hf; the mean of 2 at -2.94 and 2 at -2.46 in r²SCAN; counted from free HfCl4's Cl bonded to Hf; its sort is unchecked against measurements", "r²SCAN": -2.7, "HSE06": -2.72, "PBEsol": -2.7}, {"member": "amorphous SiO₂ with 4.1 F per nm²", "note": "2p3/2 of Cl in HfCl4, bonded to Hf; counted from free HfCl4's Cl bonded to Hf; its sort is unchecked against measurements", "r²SCAN": -0.74, "HSE06": -0.75, "PBEsol": -0.77}, {"member": "amorphous SiO₂ with 4.1 OH per nm²", "note": "2p3/2 of Cl in HfCl4, bonded to Hf; counted from free HfCl4's Cl bonded to Hf; its sort is unchecked against measurements", "r²SCAN": -1.96, "HSE06": -1.98, "PBEsol": -1.97}, {"member": "amorphous SiO₂ with 2.1 OSiMe₃ and 2.1 OH per nm²", "note": "2p3/2 of Cl in HfCl4, bonded to Hf; the mean of 2 at -2.99 and 2 at -2.49 in r²SCAN; counted from free HfCl4's Cl bonded to Hf; its sort is unchecked against measurements", "r²SCAN": -2.74, "HSE06": -2.76, "PBEsol": -2.76}, {"member": "dried amorphous SiO₂, with strained, exposed Si and 1.4 free OH per nm²", "note": "2p3/2 of Cl in HfCl4, bonded to Hf; counted from free HfCl4's Cl bonded to Hf; its sort is unchecked against measurements", "r²SCAN": -1.15, "HSE06": -1.16, "PBEsol": -1.17}], "agreement": {"margin": 0.1, "all methods": {"on_each_member's_sign": {"agree": 5, "disagree": 0}, "on_each_pair's_order": {"agree": 9, "disagree": 0, "too_close_to_tell": 1}}, "HSE06 against r²SCAN": {"on_each_member's_sign": {"agree": 5, "disagree": 0}, "on_each_pair's_order": {"agree": 9, "disagree": 0, "too_close_to_tell": 1}, "mean_difference": -0.016, "mean_absolute_difference_as_percent_of_the_mean_size": 0.9, "mean_absolute_difference_in_changes_between_members_as_percent_of_their_mean_size": 0.5}, "PBEsol against r²SCAN": {"on_each_member's_sign": {"agree": 5, "disagree": 0}, "on_each_pair's_order": {"agree": 9, "disagree": 0, "too_close_to_tell": 1}, "mean_difference": -0.016, "mean_absolute_difference_as_percent_of_the_mean_size": 0.9, "mean_absolute_difference_in_changes_between_members_as_percent_of_their_mean_size": 1.3}}}, {"quantity": "shift from the substrate's own line, of a surface atom that the species has changed, in eV", "methods_and_checks": ["Plane-wave PAW DFT in VASP 6.6.1, as the difference of total energies with and without a core hole, corrected on a surface for the hole's periodic images. Each functional takes the same structure, which r²SCAN+rVV10 in our DFT code relaxed, mostly from a learned potential's proposal. Each element's binding energies are tied to one measured line, so the functionals' agreement on their size shows little, and it's their changes between members that test them. The runs have a frozen core, and on our test molecules r²SCAN's 2p shifts of Al, Si, P and S were on average 6 to 7% larger than all-electron PySCF's, by up to 0.6 eV, and some metals' were off by as large a share or more. A small shift whose initial- and final-state parts nearly cancel can be off by a larger one. A member with unlike atoms of an element gives the sort that its note names. Unless the quantity names an element, that atom can be of another element from one member to the next, as the one that binds comes first. Outside metals each face has its own zero, its vacuum level, so a change of binding energy between faces includes that of their potentials, and spectra wouldn't show it as it stands. Members can differ in their site and coverage, and their own records have the known errors."], "members": [{"member": "amorphous SiO₂ with 4.1 Si–CH₃ per nm²", "note": "1s of surface O bonded to 2 Si, and to Hf of the species; its sort is unchecked against measurements", "r²SCAN": 0.49, "HSE06": 0.54, "PBEsol": 0.48}, {"member": "amorphous SiO₂ with 4.1 OH per nm²", "note": "1s of surface O bonded to H and Si, and to Hf of the species; its sort is unchecked against measurements", "r²SCAN": 0.9, "HSE06": 0.95, "PBEsol": 0.81}, {"member": "amorphous SiO₂ with 2.1 OSiMe₃ and 2.1 OH per nm²", "note": "1s of surface O bonded to H and Si, and to Hf of the species; its sort is unchecked against measurements", "r²SCAN": 0.63, "HSE06": 0.66, "PBEsol": 0.57}, {"member": "dried amorphous SiO₂, with strained, exposed Si and 1.4 free OH per nm²", "note": "1s of surface O bonded to H and Si, and to Hf of the species; its sort is unchecked against measurements", "r²SCAN": 1.54, "HSE06": 1.55, "PBEsol": 1.44}], "agreement": {"margin": 0.1, "all methods": {"on_each_member's_sign": {"agree": 4, "disagree": 0}, "on_each_pair's_order": {"agree": 5, "disagree": 0, "too_close_to_tell": 1}}, "HSE06 against r²SCAN": {"on_each_member's_sign": {"agree": 4, "disagree": 0}, "on_each_pair's_order": {"agree": 6, "disagree": 0}, "mean_difference": 0.035, "mean_absolute_difference_as_percent_of_the_mean_size": 3.9, "mean_absolute_difference_in_changes_between_members_as_percent_of_their_mean_size": 4.1}, "PBEsol against r²SCAN": {"on_each_member's_sign": {"agree": 4, "disagree": 0}, "on_each_pair's_order": {"agree": 5, "disagree": 0, "too_close_to_tell": 1}, "mean_difference": -0.065, "mean_absolute_difference_as_percent_of_the_mean_size": 7.3, "mean_absolute_difference_in_changes_between_members_as_percent_of_their_mean_size": 8.8}}}]}